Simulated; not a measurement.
{"formula": "Cd2SiO4", "space_group": "Fddd", "property": "cell", "units": {"volume": "Å³ per atom", "a": "Å", "b": "Å", "c": "Å"}, "notes": ["A calculated cell leaves out zero-point and thermal expansion, unless its method names them.", "The starting structure is a calculated one from the Materials Project, with 14 atoms in the primitive cell.", "A method without structure_from relaxed the crystal itself. Its time sums all of its runs on this crystal, with any search of magnetic orders. A method with structure_from starts from that ground state, whose runs its time leaves out, and so does one with relaxed_again_from, which then relaxes the crystal by its own method. Runs on elements and free atoms, which many crystals share, are mostly left out too. Machines differ, so like runs' times can differ severalfold. K-points are counted before symmetry."], "calculated": {"the local density approximation": [{"method": "LDA", "program": "our DFT code", "values": {"volume": 12.0, "a": 5.93, "b": 9.684, "c": 11.702}, "vCPU_hours": 0.046, "longest_run": "Our DFT code, LDA single point with band energies (14 atoms, 63 k-points, bands at 72 k-points): 11 s on 4 vCPUs (Intel Xeon)"}], "GGAs": [{"method": "AM05", "program": "VASP 6.6.1", "values": {"volume": 12.56, "a": 6.03, "b": 9.883, "c": 11.804}}, {"method": "BLYP", "program": "our DFT code", "values": {"volume": 13.5, "a": 6.193, "b": 10.187, "c": 11.987}, "vCPU_hours": 0.05, "longest_run": "Our DFT code, BLYP relaxation (14 atoms, 63 k-points, 8 steps): 11 s on 4 vCPUs (Intel Xeon)"}, {"method": "PBE", "program": "our DFT code", "values": {"volume": 13.04, "a": 6.106, "b": 10.017, "c": 11.934}, "vCPU_hours": 0.047, "longest_run": "Our DFT code, PBE single point (14 atoms, 192 k-points): 11 s on 4 vCPUs (Intel Xeon)"}, {"method": "PBEsol", "program": "our DFT code", "values": {"volume": 12.45, "a": 6.004, "b": 9.826, "c": 11.82}, "vCPU_hours": 0.049, "longest_run": "Our DFT code, PBEsol single point with band energies (14 atoms, 63 k-points, bands at 89 k-points): 12 s on 4 vCPUs (Intel Xeon)"}, {"method": "revPBE", "program": "our DFT code", "values": {"volume": 13.41, "a": 6.182, "b": 10.144, "c": 11.979}, "vCPU_hours": 0.057, "longest_run": "Our DFT code, revPBE single point with band energies (14 atoms, 48 k-points, bands at 89 k-points): 14 s on 4 vCPUs (Intel Xeon)"}, {"method": "RPBE", "program": "our DFT code", "values": {"volume": 13.56, "a": 6.212, "b": 10.191, "c": 11.993}, "vCPU_hours": 0.057, "longest_run": "Our DFT code, RPBE single point with band energies (14 atoms, 48 k-points, bands at 57 k-points): 12 s on 4 vCPUs (Intel Xeon)"}, {"method": "PBEsol, at 300 K with vibrations, on the crystal relaxed again in that", "program": "Our DFT code; the learned potential PET-OMAD; the learned potential PET-MAD; the learned potential PET-OMat", "relaxed_again_from": "r²SCAN", "calculation": "quasi-harmonic phonons", "notes": ["Learned potentials only chose its wavevectors and screened its stability."], "values": {"volume": 12.61}, "details": {"volume": "and 12.45 without them"}, "vCPU_hours": 3.3, "longest_run": "Our DFT code, PBEsol single point (28 atoms, 72 k-points): 25 s on 16 vCPUs (AMD EPYC)"}], "GGAs with dispersion forces": [{"method": "BEEF-vdW", "program": "VASP 6.6.1", "values": {"volume": 13.16, "a": 6.118, "b": 10.029, "c": 12.01}}, {"method": "optB86b-vdW", "program": "VASP 6.6.1", "values": {"volume": 12.63, "a": 6.035, "b": 9.841, "c": 11.912}}, {"method": "optB88-vdW", "program": "VASP 6.6.1", "values": {"volume": 12.77, "a": 6.058, "b": 9.885, "c": 11.938}}, {"method": "PBE+D3", "program": "our DFT code", "values": {"volume": 12.69, "a": 6.046, "b": 9.871, "c": 11.911}, "vCPU_hours": 0.057, "longest_run": "Our DFT code, PBE+D3 single point with band energies (14 atoms, 63 k-points, bands at 89 k-points): 14 s on 4 vCPUs (Intel Xeon)"}, {"method": "rev-vdW-DF2", "program": "VASP 6.6.1", "values": {"volume": 12.67, "a": 6.043, "b": 9.861, "c": 11.912}}, {"method": "revPBE+D3", "program": "our DFT code", "values": {"volume": 12.7, "a": 6.049, "b": 9.842, "c": 11.945}, "vCPU_hours": 0.049, "longest_run": "Our DFT code, revPBE+D3 single point (14 atoms, 245 k-points): 12 s on 4 vCPUs (Intel Xeon)"}, {"method": "rVV10", "program": "VASP 6.6.1", "values": {"volume": 13.0, "a": 6.088, "b": 9.95, "c": 12.019}}, {"method": "vdW-DF-cx", "program": "VASP 6.6.1", "values": {"volume": 12.5, "a": 6.011, "b": 9.8, "c": 11.882}}, {"method": "vdW-DF2", "program": "VASP 6.6.1", "values": {"volume": 13.6, "a": 6.185, "b": 10.149, "c": 12.136}}, {"method": "vdW-DF3-opt2", "program": "VASP 6.6.1", "values": {"volume": 12.6, "a": 6.031, "b": 9.838, "c": 11.896}}], "meta-GGAs": [{"method": "LAK", "program": "VASP 6.6.1", "values": {"volume": 12.87, "a": 6.068, "b": 9.919, "c": 11.98}}, {"method": "MS2", "program": "VASP 6.6.1", "values": {"volume": 12.46, "a": 5.99, "b": 9.821, "c": 11.864}}, {"method": "revTPSS", "program": "VASP 6.6.1", "values": {"volume": 12.61, "a": 6.014, "b": 9.84, "c": 11.932}}, {"method": "r²SCAN", "program": "our DFT code", "values": {"volume": 12.51, "a": 6.013, "b": 9.815, "c": 11.871}, "vCPU_hours": 0.052, "H100_GPU_hours": 0.00071, "longest_run": "Our DFT code, r²SCAN single point with band energies (14 atoms, 63 k-points, bands at 89 k-points): 16 s on 4 vCPUs (Intel Xeon 6975P-C)"}, {"method": "r²SCAN", "program": "VASP 6.6.1", "values": {"volume": 12.51, "a": 6.012, "b": 9.818, "c": 11.867}}, {"method": "r²SCAN+D3", "program": "our DFT code", "values": {"volume": 12.37, "a": 5.988, "b": 9.755, "c": 11.857}, "vCPU_hours": 0.069, "longest_run": "Our DFT code, r²SCAN+D3 single point (14 atoms, 245 k-points): 14 s on 4 vCPUs (Intel Xeon)"}, {"method": "r²SCAN+D4", "program": "our DFT code", "values": {"volume": 12.39, "a": 5.993, "b": 9.767, "c": 11.856}, "vCPU_hours": 0.064, "longest_run": "Our DFT code, r²SCAN+D4 single point (14 atoms, 245 k-points): 14 s on 4 vCPUs (Intel Xeon)"}, {"method": "r²SCAN+rVV10", "program": "our DFT code", "values": {"volume": 12.36, "a": 5.988, "b": 9.745, "c": 11.862}, "vCPU_hours": 0.086, "longest_run": "Our DFT code, r²SCAN+rVV10 single point (14 atoms, 245 k-points): 9 s on 4 vCPUs (AMD EPYC)"}, {"method": "SCAN", "program": "VASP 6.6.1", "values": {"volume": 12.43, "a": 5.998, "b": 9.79, "c": 11.858}}, {"method": "r²SCAN, at 300 K with vibrations", "program": "Our DFT code; the learned potential PET-OMAD; the learned potential PET-MAD; the learned potential PET-OMat", "structure_from": "r²SCAN", "calculation": "quasi-harmonic phonons", "notes": ["Learned potentials only chose its wavevectors and screened its stability."], "values": {"volume": 12.66}, "details": {"volume": "and 12.51 without them"}, "vCPU_hours": 4.8, "longest_run": "Our DFT code, r²SCAN single point (28 atoms, 72 k-points): 79 s on 16 vCPUs (Intel Xeon)"}], "hybrid functionals": [{"method": "B3LYP", "program": "our DFT code", "values": {"volume": 12.99, "a": 6.116, "b": 10.025, "c": 11.866}, "vCPU_hours": 0.3, "H100_GPU_hours": 0.00071, "longest_run": "Our DFT code, B3LYP relaxation (14 atoms, 32 k-points, 6 steps): 31 s on 16 vCPUs (AMD EPYC)"}, {"method": "HSE06", "program": "our DFT code", "values": {"volume": 12.61, "a": 6.049, "b": 9.883, "c": 11.807}, "vCPU_hours": 0.31, "H100_GPU_hours": 0.00071, "longest_run": "Our DFT code, HSE06 relaxation (14 atoms, 32 k-points, 5 steps): 38 s on 16 vCPUs (Intel Xeon)"}, {"method": "HSE06+D3", "program": "our DFT code", "values": {"volume": 12.26, "a": 5.982, "b": 9.749, "c": 11.778}, "vCPU_hours": 0.3, "longest_run": "Our DFT code, HSE06+D3 relaxation (14 atoms, 32 k-points, 5 steps): 36 s on 16 vCPUs (Intel Xeon)"}, {"method": "HSEsol", "program": "our DFT code", "values": {"volume": 12.21, "a": 5.97, "b": 9.759, "c": 11.735}, "vCPU_hours": 0.84, "H100_GPU_hours": 0.00071, "longest_run": "Our DFT code, HSEsol relaxation (14 atoms, 32 k-points, 6 steps): 2.1 min on 16 vCPUs (Intel Xeon)"}, {"method": "PBE0", "program": "our DFT code", "values": {"volume": 12.58, "a": 6.045, "b": 9.873, "c": 11.808}, "vCPU_hours": 0.45, "H100_GPU_hours": 0.00071, "longest_run": "Our DFT code, PBE0 relaxation (14 atoms, 32 k-points, 5 steps): 57 s on 16 vCPUs (Intel Xeon)"}, {"method": "r²SCAN0", "program": "our DFT code", "values": {"volume": 12.31, "a": 5.989, "b": 9.766, "c": 11.786}, "vCPU_hours": 0.42, "H100_GPU_hours": 0.00071, "longest_run": "Our DFT code, r²SCAN0 relaxation (14 atoms, 32 k-points, 7 steps): 65 s on 16 vCPUs (Intel Xeon)"}, {"method": "r²SCANh", "program": "our DFT code", "values": {"volume": 12.43, "a": 6.005, "b": 9.799, "c": 11.83}, "vCPU_hours": 0.24, "H100_GPU_hours": 0.00071, "longest_run": "Our DFT code, r²SCANh relaxation (14 atoms, 32 k-points, 5 steps): 26 s on 16 vCPUs (AMD EPYC)"}], "quantum Monte Carlo and coupled clusters": [{"method": "AFQMC", "program": "Our DFT code; VASP 6.6.1", "structure_from": "r²SCAN", "calculation": "AFQMC on the volume", "qualified_as": {"volume": "in a supercell of 14 atoms, carried to the infinite crystal by the RPA"}, "uncertainty_of_the_calculation": {"volume": 0.14}, "notes": ["Our DFT code calculated the energy by auxiliary-field quantum Monte Carlo (AFQMC) at 11.32, 12.51 and 13.83 Å³ per atom, in a supercell of 14 atoms at one k-point, with a basis made from PBEsol's orbitals. VASP carried it to the infinite crystal by the random-phase approximation (RPA) on Hartree–Fock orbitals. The cell's shape changes as it does under a slight pressure in r²SCAN. At each volume, r²SCAN relaxed the atoms."], "values": {"volume": 12.43}}]}, "without_a_value": [{"methods": ["OFR2 in VASP"], "why": "Our set-up doesn't run it."}]}